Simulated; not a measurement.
{"formula": "V0.233Ta0.767B", "space_group": "Cmcm", "property": "random alloy", "of": {"alloy": "V1-xTaxB", "x": 0.767}, "method": {"name": "r²SCAN on a special quasirandom cell of 60 atoms, at 0 K and without the entropy of mixing", "program": "The DFT code, and icet 4.0 for the arrangement", "known_error": "We have no test on such alloys, and in our tests on eight alloys of two metals, the mixing energy missed the measured or fitted one by 17 meV per atom on average, and by 48 in Cu–Au."}, "notes": ["Neither end member was found to have moments, and the cell was calculated without spin.", "The formation energy is relative to bcc Ta, bcc V and α-rhombohedral B.", "Our list of phases has no other structure of this formula, so none was compared."], "values": {"mixing_energy_meV_per_atom": 33.8, "interaction_parameter_eV_per_shared_site": 0.378, "formation_energy_eV_per_atom": -0.858, "density_g_per_cm3": 12.45, "volume_Å3_per_atom": 10.77, "volume_above_vegards_law_percent": 0.9}, "structure": {"cell": {"a": 3.234, "b": 8.556, "c": 3.113}, "sites": [[{"V": 0.233, "Ta": 0.767}, "4c", 0, 0.1456, 0.25], ["B", "4c", 0, 0.4399, 0.25]], "relaxed_in": "r²SCAN", "starting_structure": "one between the relaxed VB and TaB, both begun in the structure of VB, which is a measured one from the Crystallography Open Database"}, "ground_state": {"method": "r²SCAN", "program": "dft", "energy_above_hull_meV_per_atom": 34}, "notes_on_the_results": {"notes": ["The mixing energy takes the end members on the cell's own k-points, and would be 33.8 meV per atom with them on their usual meshes. In our tests on small cells of metals, the k-points left errors of up to 4 meV per atom in the mixing energy.", "The structure is the supercell's average, in VB's symmetry, and the atoms lie up to 0.06 Å from its sites. A learned potential took the relaxation's first steps, and DFT finished it."]}, "run_times": {"this_property": ["r²SCAN single point, 16 runs: from 2 s (4 atoms, 864 k-points, light settings) to 30 s (4 atoms, 864 k-points, spin-polarised, light settings) on 4 vCPUs, summing to 3.1 min.", "r²SCAN single point, 2 runs: 15 s (8 atoms, 486 k-points, spin-polarised, light settings) and 3.4 min (60 atoms, 150 k-points) on 16 vCPUs.", "r²SCAN relaxation, 2 runs (4 atoms): 8 s (1,056 k-points, 5 steps) and 32 s (864 k-points, 6 steps) on 4 vCPUs.", "r²SCAN relaxation, 3 runs: from 16 s (4 atoms, 4,480 k-points, 6 steps) to 6.7 min (60 atoms, 80 k-points, 5 steps) on 16 vCPUs (AMD EPYC), summing to 7.3 min.", "r²SCAN single point with band energies, 2 runs (4 atoms): 17 s (1,200 k-points, bands at 876 k-points) and 18 s (972 k-points, bands at 704 k-points) on 4 vCPUs.", "The learned potential PET-MAD, first guess at the structure, which DFT may not use (4 atoms): 10 s on 4 vCPUs (AMD EPYC).", "The learned potential PET-MAD, relaxations of the shaken end members, with the choice of their supercell (60 atoms): 25 s on 4 vCPUs (AMD EPYC).", "icet and the learned potential PET-MAD, search for a special quasirandom structure, and its relaxation to start DFT from (60 atoms): 32 s on 4 vCPUs (AMD EPYC).", "Together these used 3.3 vCPU-hours.", "Its runs, timed or not, include those on its pure end members."]}}